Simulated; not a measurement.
{"formula": "K2Se", "space_group": "Fm-3m", "property": "relaxed structure and ground state", "method": {"name": "rev-vdW-DF2", "program": "VASP 6.6.1", "in_general": "The crystal is relaxed with density functional theory in VASP, a plane-wave PAW code, using rev-vdW-DF2, a nonlocal van der Waals functional, with spin. DFT starts from a learned potential's guess (PET-MAD or PET-OMat) where that lies near the starting structure, and from the starting structure too where the guess goes far. A few collinear magnetic orders are tried wherever a moment survives, and the relaxation keeps the starting symmetry unless such an order lowers it. All this is at 0 K, for perfectly ordered crystals, without zero-point energy, spin–orbit coupling or a Hubbard U. VASP gives the energies, forces and stresses, and our own optimiser moves the atoms and the cell, with the stress corrected for the finite cutoff."}, "values": {"volume_Å3_per_atom": 37.3, "density_g_per_cm3": 2.33, "formation_energy_eV_per_atom": -1.14, "band_gap_eV": 1.99, "least_direct_gap_eV": 2.14, "magnetic_order": "none"}, "structure": {"cell": {"a": 7.649}, "sites": [["K", "8c", 0.25, 0.25, 0.25], ["Se", "4a", 0, 0, 0]], "relaxed_in": "rev-vdW-DF2", "starting_structure": "a measured one from the Crystallography Open Database", "before_relaxation": {"space_group": "Fm-3m", "cell": {"a": 7.676}, "sites": [["K", "8c", 0.25, 0.25, 0.25], ["Se", "4a", 0, 0, 0]]}}, "measured": ["Measured at an unlisted temperature: a = 7.676 Å (Zintl et al., Zeitschrift für Elektrochemie und angewandte physikalische Chemie 40, 588, 1934; COD 1011376). Cells that old were often given in kX units, and so may be 0.2% too short. The relaxed volume is 1.1% smaller."], "notes_on_the_results": {"notes": ["Relaxed K₂Se: space group Fm-3m, 3 atoms in the primitive cell, 37.30 Å³ per atom, 2.33 g/cm³", "Neighbours: K has 4 Se at 3.31 Å [KSe₄ tetrahedron]. Se has 8 K at 3.31 Å [SeK₈ cube]. The shortest K–K distance is 3.82 Å.", "Formation energy: −1.140 eV per atom, from bcc K (space group Im-3m) and trigonal Se (space group P3_121).", "Magnetism: no moments survive from a start with parallel spins.", "Band gap (rev-vdW-DF2): 1.99 eV, indirect, from X to Γ. The least direct gap is 2.14 eV, at Γ."]}, "run_times": {"this_calculation": ["VASP, rev-vdW-DF2 single point (3 atoms, 4×4×4 k-mesh, spin-polarised, light settings): 30 s on 16 vCPUs (AMD EPYC).", "The learned potential PET-OMat, finite-difference Hessian to precondition DFT's relaxation, 2 runs (3 atoms): 10 to 11 s each on 4 vCPUs (AMD EPYC).", "VASP, rev-vdW-DF2 relaxation, 2 runs (3 atoms): 12 s (4×4×4 k-mesh, 2 steps) and 21 s (6×6×6 k-mesh, 3 steps) on 16 vCPUs (AMD EPYC).", "VASP, rev-vdW-DF2 single point with band energies (3 atoms, 5×5×5 k-mesh, bands at 41 k-points): 33 s on 16 vCPUs (Intel Xeon).", "Together these used 27 vCPU-minutes."]}}